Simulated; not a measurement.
{"formula": "V5Co", "space_group": "Cmmm", "property": "orbital make-up of the electronic states", "method": {"name": "r²SCAN, with Löwdin's projections of the states", "program": "our DFT code", "known_error": "In our tests on 61 crystals, our DFT code and VASP agreed within 0.05 eV on a centre and 1 point on a share nine times in ten, but another choice of orbitals often changes a share by 10 to 60% of itself, and typically moves a centre by 0.1 eV, or by 0.3 for an early metal's d and 0.7 for a metal's p."}, "notes": ["Our DFT code projects the states on free atoms' orbitals, made orthogonal by Löwdin's method, and our own script averages over energy, so counts and shares are approximate.", "A shell's centre is the mean energy of the middle 80% of its filled states, over all its element's atoms, and its marks are the means around their 10% and 90% points. Its count includes its share of the bonds, so a formally empty shell has one too.", "Energies are from the Fermi level, and states are counted down to −12 eV, or −17 for V 3d. A shell may have gaps between its marks, so its centre is a mean and needn't be a level. Weight in a distant band can pull a mark far out, and the centre too.", "Densities of states are of both spins, and are converged to about 5%, except beside narrow peaks and in dips. Those at the Fermi level are averaged over about 0.1 eV, so beside a steep edge they take in its tail.", "The rest of the states lies in shells that aren't named, such as most elements' outer s, or in no orbital, as between the atoms. Most metals' empty p shells aren't projected on, so their neighbours' counts and shares take in part of that weight.", "The remaining notes are on the crystal's structure and ground state.", "r²SCAN puts the magnetic metals Cr, Fe and Co too low in energy beside many of their compounds, so one that has been made can seem unstable, most of all where that element is among its competing phases.", "r²SCAN can give a metal moments that are too large, or that the real one lacks, and can choose the wrong order."], "values": {"filled_shells": {"V 3d": {"electrons_per_atom": 4.0, "centre_eV": -1.57, "lower_mark_eV": -3.3, "upper_mark_eV": -0.4}, "Co 3d": {"electrons_per_atom": 7.8, "centre_eV": -2.57, "lower_mark_eV": -3.8, "upper_mark_eV": -1.1}}, "states_at_the_fermi_level_per_eV_per_atom": 0.9, "mean_states_per_eV_per_atom_in_ranges_from_the_fermi_level": {"−1.5 to 0 eV": 1.45, "−0.3 to 0 eV": 1.04, "0 to 0.3 eV": 0.82, "0 to 1.5 eV": 1.02}, "shares_at_the_fermi_level_percent": {"V 3d": 79, "Co 3d": 7, "the rest": 14}, "states_at_the_fermi_level_per_eV_per_atom_of_its_element": {"V 3d": 0.85, "Co 3d": 0.39}}, "structure": {"cell": {"a": 2.953, "b": 12.288, "c": 4.201}, "sites": [["V", "2a", 0, 0, 0], ["V", "4i", 0, 0.3331, 0], ["V", "4j", 0, 0.1631, 0.5], ["Co", "2c", 0.5, 0, 0.5]], "relaxed_in": "r²SCAN", "starting_structure": "a calculated one from the Alexandria database"}, "ground_state": {"method": "r²SCAN", "program": "our DFT code", "energy_above_hull_meV_per_atom": 22, "magnetic_order": "ferrimagnetic"}, "notes_on_the_results": {"notes": ["Within 1.5 eV of the Fermi level the density of states, per eV and atom and averaged over about 0.1 eV, is highest (1.72) at −0.50 eV. Within 1.5 eV of the Fermi level it is lowest (0.67) at +0.80 eV."]}, "run_times": {"this_property": ["Our DFT code, r²SCAN single point with density of states (6 atoms, 1,296 k-points, 8,464-point k-mesh for the density of states, spin-polarised): 69 s on 16 vCPUs (AMD EPYC)."]}}